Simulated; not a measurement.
{"formula": "C8H8N18O8", "space_group": "P-1", "property": "spin–orbit splittings at the band edges", "method": {"name": "r²SCAN with spin–orbit coupling", "program": "dft", "known_error": "In our tests on 11 semiconductors with no atom heavier than tellurium, r²SCAN's split-off energies were typically 5% under the measured ones (in Carrier and Wei, arXiv:cond-mat/0403409), while its gaps are usually too narrow, and its spin splittings have had only one test against measurement (Sakano et al., arXiv:1205.3005)."}, "notes": ["The bands, and so the gap, were made self-consistent with spin–orbit coupling, with no atom moved.", "The crystal has an inversion, which with time reversal keeps every level twofold, so no band's spins are split.", "Coordinates of k are in the reciprocal axes of the conventional cell."], "caution": "The crystal's structure or ground state is in some doubt; see the notes after the results.", "values": {"r²SCAN_gap_without_the_coupling_eV": 1.9, "r²SCAN_gap_with_the_coupling_eV": 1.9, "valence_top_at": "zone-boundary point k = (0, 0, 0.5)", "conduction_bottom_at": "near k = (0.33, 0.25, 0.17)", "valence_spin_splitting_meV": 0, "valence_spin_splitting_coefficient_α_eV_Å": 0, "conduction_spin_splitting_meV": 0, "conduction_spin_splitting_coefficient_α_eV_Å": 0}, "structure": {"cell": {"a": 7.411, "b": 7.641, "c": 7.954, "alpha": 75.36, "beta": 76, "gamma": 74.8}, "sites": [["C", "2i", 0.0117, 0.4642, 0.4218], ["C", "2i", 0.1117, 0.3268, 0.2147], ["C", "2i", 0.2656, 0.9012, 0.5749], ["C", "2i", 0.3593, 0.7671, 0.3618], ["H", "2i", 0.0276, 0.0595, 0.6844], ["H", "2i", 0.2103, 0.9922, 0.8058], ["H", "2i", 0.2635, 0.4226, 0.6496], ["H", "2i", 0.4656, 0.2171, 0.3364], ["O", "2i", 0.1781, 0.1828, 0.9813], ["O", "2i", 0.2256, 0.761, 0.1346], ["O", "2i", 0.399, 0.1421, 0.1328], ["O", "2i", 0.5037, 0.5819, 0.1625], ["N", "2i", 0.0646, 0.5916, 0.8073], ["N", "2i", 0.1264, 0.5029, 0.6735], ["N", "2i", 0.1673, 0.3554, 0.3517], ["N", "2i", 0.167, 1.0058, 0.6913], ["N", "2i", 0.2068, 0.8808, 0.4352], ["N", "2i", 0.2381, 0.2092, 0.1006], ["N", "2i", 0.3639, 0.699, 0.2077], ["N", "2i", 0.4469, 0.8013, 0.5763], ["N", "2i", 0.4922, 0.2864, 0.5608]], "relaxed_in": "r²SCAN+rVV10", "starting_structure": "a measured one from the Crystallography Open Database"}, "ground_state": {"method": "r²SCAN+rVV10", "program": "dft", "energy_above_hull_meV_per_atom": 479, "magnetic_order": "none"}, "notes_on_the_results": {"notes": ["Without the coupling, neither edge is a threefold level that lies clear of the other bands, so no split-off energy is given.", "The remaining notes are on the crystal's structure and ground state.", "In our tests on crystals of molecules, so narrow a gap in r²SCAN+rVV10 was typically 25 to 40% narrower than HSE06's, which may itself be too narrow."]}, "run_times": {"this_property": ["r²SCAN single point, 2 runs (42 atoms): 10 s (3×3×3 k-mesh) and 11 s (96 k-points) on 16 vCPUs.", "r²SCAN single point with band energies, 2 runs (42 atoms, 3×3×3 k-mesh): 7 s (bands at 44 k-points) and 13 s (bands at 125 k-points) on 16 vCPUs (AMD EPYC).", "r²SCAN+SOC single point with band energies (42 atoms, 3×3×3 k-mesh, with a search for the band edges over many further k-points): 26 s on 16 vCPUs (AMD EPYC).", "Together these used 18 vCPU-minutes."]}}